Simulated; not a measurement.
{"material": "amorphous Zr₆₁Ta₂₅Cu₁₄", "family": "amorphous metals", "design": {"base": "Zr", "second": "Ta", "second_percent": 25, "third": "Cu", "third_percent": 14, "fourth": null, "fourth_percent": 0}, "nominal_atomic_percent": {"Cu": 14.0, "Ta": 25.0, "Zr": 61.0}, "method": "The learned potential PET-MAD-S 1.6 cooled 6 melts of about 100 atoms (starting temperature 2100 to 2400 K) at 17 to 19 K/ps, with its pressure corrected to DFT's, to 45% of their starting temperature, and then to 300 K in a few ps. r²SCAN then relaxed each glass's atoms and volume at 0 K. So fast a quench leaves more disorder than a real glass has, and the composition may really crystallise or unmix. VASP then calculated the cells in r²SCAN at one k-point, without spin. A cell counts as relaxed if no force is over 0.15 eV/Å. For the moduli, our DFT code relaxed the atoms of each cell further, to a tolerance of 0.01 eV/Å, in r²SCAN at one k-point, at VASP's volume and with spin treated as in VASP. In the cells that gave moduli, atoms moved by up to 0.68 Å, so some of the moduli are of a slightly different structure from the other values'. Our DFT code then relaxed the atoms again under each of six strains, at ±1%. A cell gives no moduli if an atom then moves by over 0.15 Å. The cells that stay elastic may be stiffer than the others. One k-point is coarse for a metal, so a finer mesh could move the moduli either way. The moduli are Voigt's averages, an upper bound. Neighbours are counted within the mean of their solid-angle shells, and their means are over the atoms. The mean bond length averages each kind of bond's median. The formation energy is from the elements' crystals and molecules, whose runs had their own cutoff and k-meshes, with no correction.", "check_against_measurements": {"summary": "Against measurements on amorphous metals, this method's mean error, and its root-mean-square error in a change, were: density 3% high and 9% (31 cases); Young's modulus 9% low and 17% (58 cases, and 2 with no value). Over amorphous materials of all sorts, they were 1% high and 2% for 50 bond lengths, and 1% high and 13% for 53 coordination numbers. No formation energy or thermal conductivity was compared. Magnetisations were compared almost only for alloys rich in Fe, Co and Ni. The spins start parallel, so a dilute alloy can keep a moment here and really be no ferromagnet, as Co₄₅Y₅₅ did, with 0.12 T. Moduli for which DFT relaxed the atoms under strain, as here, weren't compared with measurements. In those that were, a learned potential proposed how the atoms shift, which relaxes them less fully, and so gives stiffer values. So this record's method is probably further below measured moduli, on average, than that comparison shows.", "properties": {"density": {"bar": "missed, with an error in a change of 9%, against a bar of 5.5% and 80% for predicting no change", "least_change_taken_as_resolved": "10%"}, "Young's modulus": {"bar": "unchecked", "least_change_taken_as_resolved": "22%"}}}, "density_g_per_cm3": {"mean": 8.918, "standard_error": 0.016, "cells": 6}, "youngs_modulus_gpa": {"mean": 65.464, "standard_error": 2.557, "cells": 4}, "mean_coordination": {"mean": 12.367, "standard_error": 0.053, "cells": 6}, "mean_bond_length_angstrom": {"mean": 3.08, "standard_error": 0.003, "cells": 6}, "formation_energy_ev_per_atom": {"mean": 0.112, "standard_error": 0.003, "cells": 6}, "reuss_lower_bound_on_youngs_modulus_gpa": 61.984, "neighbours": {"Cu": {"Cu": {"number": 1.143, "median_distance_angstrom": 2.62}, "Ta": {"number": 1.917, "median_distance_angstrom": 2.787}, "Zr": {"number": 7.417, "median_distance_angstrom": 2.864}}, "Ta": {"Cu": {"number": 1.073, "median_distance_angstrom": 2.787}, "Ta": {"number": 3.0, "median_distance_angstrom": 2.894}, "Zr": {"number": 7.92, "median_distance_angstrom": 3.09}}, "Zr": {"Cu": {"number": 1.702, "median_distance_angstrom": 2.864}, "Ta": {"number": 3.246, "median_distance_angstrom": 3.09}, "Zr": {"number": 8.005, "median_distance_angstrom": 3.239}}}, "notes_on_the_results": {"remarks": ["Cell 3 gave no elastic constants. An atom moved by over 0.15 Å under a strain of 1%, which doesn't count as elastic.", "Cell 6 gave no elastic constants. An atom moved by over 0.15 Å under a strain of 1%, which doesn't count as elastic."]}, "run_times": ["tight r²SCAN relaxation in our DFT code, 6 runs (98 to 102 atoms): 63 to 129 s each on 16 vCPUs (AMD EPYC).", "r²SCAN relaxations in our DFT code at a strain of each sign, 30 runs (98 to 102 atoms): 94 to 359 s each on 16 vCPUs (AMD EPYC, Intel Xeon)."]}